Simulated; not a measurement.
{"formula": "W2C", "space_group": "Pbcn", "property": "dilute substitutional solute", "of": {"solute": "Si"}, "method": {"name": "r²SCAN supercell, relaxed in a fixed cell and corrected for its strain", "program": "dft", "known_error": "In pure non-magnetic metals, plain r²SCAN missed 22 measured heats of solution by 0.13 eV on average and up to 0.5, 32 changes of volume by 0.6 Å³ and up to 3.8, with transition metals' the worst, and 18 bindings with a vacancy by 0.07 eV and up to 0.2, and all three heats at saturation were 0.3 to 0.7 eV too high; no compound was checked."}, "notes": ["One atom of Si took the place of one of W or C in a supercell of 48 atoms that repeats every 9.3 Å, and the atoms were relaxed in the fixed cell. Each of two unlike sites was calculated.", "No site between the atoms was calculated. Each relaxation kept its starting symmetry, so a lower form with less would have been missed. Zero-point motion and the entropy of vibrations are left out.", "The values leave out spin–orbit coupling."], "structure": {"cell": {"a": 4.716, "b": 6.079, "c": 5.207}, "sites": [["W", "8d", 0.244, 0.1232, 0.0811], ["C", "4c", 0, 0.3788, 0.25]], "relaxed_in": "r²SCAN", "starting_structure": "a calculated one from the Materials Project"}, "values": {"replaces": "W", "heat_of_solution_from_its_element_eV": 2.19, "chemical_potential_of_the_replaced_atom_for_that_heat_from_its_element_eV": 0.0, "heat_of_solution_at_saturation_eV": 2.66, "change_of_volume_Å3_per_solute_atom": -2.5}, "ground_state": {"method": "r²SCAN", "program": "dft", "energy_above_hull_meV_per_atom": 110, "magnetic_order": "none"}, "notes_on_the_results": {"notes": ["Its heat of solution on W is 2.19 eV, counted from Si (space group Fd-3m). That is for the growth of the host that favours the solute most, with a chemical potential, counted from the element at 0 K, of 0.00 eV for W, in equilibrium with solid WC from the Materials Project. It would be 3.49 eV on C, in the growth that favours each. At saturation the heat on W is 2.66 eV, with chemical potentials, counted from the elements at 0 K, of −0.47 eV for Si and 0.00 eV for W, in equilibrium with solid WC from the Materials Project and solid W₂Si from OQMD. That heat depends on how stable solid W₂Si really is, for which only a predicted structure was used. The higher that is, the less dissolves. The host lies 110 meV per atom above its competing phases, which set the chemical potentials. Its own atoms' are on average that much higher, and one element's may be several times that, which would shift the heats.", "Relaxing moves the nearest atoms: 3 C by 0.17 Å inwards on average. By the cell's stress and the host's bulk modulus, each atom of Si would shrink the crystal by 2.5 Å³, or 20% of a mean atom's volume. No moment was put on the solute."]}, "run_times": {"this_property": ["Choice of a supercell: 2 s on 16 vCPUs (AMD EPYC).", "r²SCAN single point, 7 runs: from 10 s (12 atoms, 1,024 k-points) to 4.4 min (48 atoms, 256 k-points) on 16 vCPUs (AMD EPYC), summing to 9.8 min.", "r²SCAN relaxation in a fixed cell, 4 runs (48 atoms, 3×3×3 k-mesh): from 31 s (5 steps) to 56 s (7 steps) on 16 vCPUs (AMD EPYC), summing to 3.0 min.", "Together these used 3.4 vCPU-hours.", "Its runs, timed or not, include those on the perfect crystal, but not any shared ones behind its elements' energies and its competing phases."]}}